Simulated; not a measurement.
{"formula": "La3Zn4Sn4", "space_group": "Immm", "property": "Mössbauer parameters", "of": {"nucleus": "119Sn"}, "method": {"name": "r²SCAN", "program": "dft", "known_error": "In our tests its isomer shifts missed 27 measured ones by 0.12 mm/s on average, and its splittings were typically a quarter off, and too large for tin(II)."}, "notes": ["The parameters are for atoms at rest. Velocities are for the γ ray of 23.87 keV. The splitting has the sign of eQVzz, for the excited level's tabulated quadrupole moment Q of −132 mb (Stone, IAEA, INDC(NDS)-0833, 2021). A site's number counts its element's sites in the structure's order.", "The isomer shift is against CaSnO₃ or SnO₂, from the density at the nucleus by a straight line that is fitted to the measured shifts of 27 sites. How well it ranks similar crystals hasn't been tested.", "Spin–orbit coupling is left out, which can move the gradients at and beside Sn. In our tests it moved some heavy elements' by next to nothing, and Bi's in Bi₂Se₃ by over half."], "values": {"sites": {"Sn1": {"isomer_shift_mm_per_s": 1.73, "quadrupole_splitting_mm_per_s": -1.04, "Vzz_1e21_V_per_m2": 12.2, "asymmetry": 0.43, "Vzz_axis": "along c (towards a neighbouring Sn)"}, "Sn2": {"isomer_shift_mm_per_s": 1.72, "quadrupole_splitting_mm_per_s": -0.29, "Vzz_1e21_V_per_m2": 3.52, "asymmetry": 0.09, "Vzz_axis": "along c (towards a neighbouring Zn)"}}, "mean_isomer_shift_mm_per_s": 1.72}, "structure": {"cell": {"a": 4.482, "b": 4.558, "c": 26.802}, "sites": [["La", "2a", 0, 0, 0], ["La", "4j", 0.5, 0, 0.3524], ["Zn", "4i", 0, 0, 0.2506], ["Zn", "4j", 0.5, 0, 0.0963], ["Sn", "4i", 0, 0, 0.4477], ["Sn", "4j", 0.5, 0, 0.193]], "relaxed_in": "r²SCAN", "starting_structure": "a calculated one from the Open Quantum Materials Database"}, "ground_state": {"method": "r²SCAN", "program": "dft", "energy_above_hull_meV_per_atom": 40, "magnetic_order": "none"}, "notes_on_the_results": {"notes": ["By Löwdin's projections, Sn1's valence shell holds 1.39 s and 3.29 p electrons, of which the p orbital along the axis of Vzz holds 0.93 electrons, and the two across it 1.18 each on average; Sn2's valence shell holds 1.53 s and 3.69 p electrons, of which the p orbital along the axis of Vzz holds 1.23 electrons, and the two across it 1.23 each on average. These counts move charge from anions to cations, so they compare only between sites with like neighbours, and to about 0.03 electron. In our tests such counts followed large changes of a gradient, but not always those of about 10%. In a few test crystals an s electron was worth about +3.6 mm/s of shift, and a p electron −0.4."]}, "run_times": {"this_property": ["r²SCAN single point with electric field gradients (11 atoms, 675 k-points): 21 s on 16 vCPUs (Intel Xeon).", "r²SCAN single point with electric field gradients (11 atoms, 324 k-points): 57 s on 4 vCPUs (Intel Xeon).", "r²SCAN single point (11 atoms, 324 k-points): 81 s on 4 vCPUs (Intel Xeon).", "Together these used 15 vCPU-minutes."]}}